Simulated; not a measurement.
{"formula": "Ca3Al2Ge2", "space_group": "Immm", "property": "phonon-limited electrical resistivity", "method": {"name": "Harmonic phonons and their coupling to the electrons by linear response in r²SCAN, without spin–orbit coupling, and then the Boltzmann equation, whose result our own script scales to the converged plasma energy", "program": "dft", "known_error": "In our tests it gave 0.35 to 1.6 times the measured resistivities of 37 compounds, and typically 0.85 times."}, "notes": ["The mesh of phonons stands for a supercell 12 Å wide. The electrons' smearing of 0.4 eV, with which the phonons were calculated, can hide a weak charge-density wave. For the sums over the Fermi surface, the phonons and their coupling were interpolated onto a much denser mesh.", "The resistivity that is given without an axis is the inverse of the conductivity's mean over directions, the mean free path is a mean too, and the plasma energy a root mean square.", "In our tests on 20 superconductors, λ in r²SCAN was typically 1.5 times the value inferred from experiment."], "caution": "Some of these results are doubtful; see the notes after them.", "structure": {"cell": {"a": 4.107, "b": 4.568, "c": 18.511}, "sites": [["Ca", "2a", 0, 0, 0], ["Ca", "4j", 0.5, 0, 0.1858], ["Al", "4i", 0, 0, 0.4319], ["Ge", "4j", 0.5, 0, 0.3544]], "relaxed_in": "r²SCAN", "starting_structure": "a calculated one from the Materials Project"}, "values": {"resistivity_300K_microohm_cm": 49, "resistivity_by_axis_300K_microohm_cm": {"a": 32, "b": 37, "c": 370}, "resistivity_rise_300K_percent_per_K": 0.37, "resistivity_77K_microohm_cm": 7.4, "resistivity_of_8nm_wire_along_best_of_three_axes_300K_microohm_cm": 52, "current_weighted_mean_free_path_300K_nm": 8.4, "drude_lifetime_300K_fs": 15, "electronic_thermal_conductivity_by_wiedemann_franz_300K_W_per_m_K": 15, "plasma_energy_eV": 2.6, "plasma_energy_by_axis_eV": {"a": 3.2, "b": 3.1, "c": 0.95}, "root_mean_square_fermi_speed_1e6_m_per_s": 0.52, "states_of_both_spins_at_fermi_level_per_eV_per_atom": 0.24, "electron_phonon_coupling_lambda": 0.28, "transport_electron_phonon_coupling": 0.3, "phonon_energy_below_which_half_of_the_transport_coupling_lies_meV": 17, "phonon_energy_below_which_half_of_the_resistivity_at_77K_lies_meV": 15}, "ground_state": {"method": "r²SCAN", "program": "dft", "energy_above_hull_meV_per_atom": 0, "magnetic_order": "none"}, "notes_on_the_results": {"notes": ["In μΩ cm, the resistivity is 1207 times the transport coupling, λ_tr, over the square of the plasma energy in eV, times 0.95 for how fully 300 K excites the phonons, and times 0.98 for the rest: the current favours the states that scatter least, and the bands change within kT of the Fermi level. The rise with temperature and the value at 77 K are by Ziman's formula, which at 77 K lay 10 to 80% above the full Boltzmann equation in our tests.", "The wire is a square one along a, the best of three directions at right angles, whose walls scatter every electron diffusely. Wires in other directions may differ: in our two tests on cubic metals, they gave up to 7% more in NiAl, and about twice as much in ReO₃.", "The mean free path isn't scaled to the converged plasma energy, and its convergence with the mesh for the Fermi surface wasn't checked. With an eighth of the points on the mesh for the Fermi surface, the resistivity comes out within 1%, and the wire's differs by 3%. The full mesh's density of states is within 3% of the converged one. The phonons' own mesh wasn't refined. The phonons were calculated directly at none of the wavevectors that would double the primitive cell, so an instability there could be missed."]}, "run_times": {"this_property": ["r²SCAN single point, 2 runs (7 atoms): 6 s (48 k-points) and 25 s (512 k-points) on 4 vCPUs (AMD EPYC).", "r²SCAN relaxation (7 atoms, 243 k-points, 2 steps): 8 s on 16 vCPUs (AMD EPYC).", "r²SCAN DFPT electron–phonon coupling with its ground state, Boltzmann resistivity and Eliashberg equations (7 atoms, 243 k-points, 9-point q-mesh, 4,608-point fine k- and q-mesh): 49 min on 60 vCPUs (Intel Xeon).", "Together these used 49 vCPU-hours."]}}